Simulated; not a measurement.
{"series": "Capture at the (+2/+1) level of Al_Ga in β-Ga₂O₃, alone and with a neighbouring defect", "what_changes": "the neighbour", "about": "These values are gathered from the members' own records, and the series may have further members that aren't given here. A pair of members is compared in the methods that have both. The methods disagree on it if two put it in opposite orders, each by more than any stated margin, and it's otherwise too close to tell if one is within that margin. Signs are counted likewise. A percentage is null where the mean size is within the margin. Agreement between methods doesn't show that they're right.", "quantities": [{"quantity": "the level above the valence band, in eV", "methods_and_checks": ["DFT, in supercells of 120 to 224 sites, with the screened hybrid HSE06, r²SCAN with 1/ε∞ of exact exchange (DD-r²SCAN), the middle-range hybrid HISS and plain r²SCAN. Each has its own band edges and its own curves, along the line between the two charges' minima. A small v is a vacancy. HSE06's levels passed their lab check, missing 55 measured ones, mostly in Si, Ge and GaN, by 0.13 eV on average (10% of the gap), while HISS's and r²SCAN's failed it. HSE06's differences within a host missed by 0.14 eV, nearly their own mean size, its only three in oxides were about 0.4 eV too shallow, and no gate oxide or silicon nitride was checked."], "members": [{"member": "Al_Ga–N_O", "note": "It lies on site 2 of Ga's 2 kinds (6 O at a mean 2.00 Å in the crystal) and site 3 of O's 3 kinds (3 Ga at a mean 1.87 Å in the crystal). +2 is never the stable charge. Its own record has further notes. It's outside the gap in r²SCAN.", "HSE06": 0.35, "DD-r²SCAN": 1.1, "HISS": 0.99, "r²SCAN": -0.47}, {"member": "Al_Ga–S_O", "note": "It lies on site 1 of O's 3 kinds (3 Ga at a mean 1.91 Å in the crystal) and site 2 of Ga's 2 kinds (6 O at a mean 2.00 Å in the crystal). +1 is never the stable charge. Its own record has further notes.", "HSE06": 2.05, "DD-r²SCAN": 2.6, "HISS": 2.69, "r²SCAN": 0.89}, {"member": "Al_Ga–Ga_i", "note": "It lies on site 1 of Ga's 2 kinds (4 O at a mean 1.84 Å in the crystal). +2 is never the stable charge. Its own record has further notes.", "HSE06": 3.51, "DD-r²SCAN": 4.34, "HISS": 4.24, "r²SCAN": 2.63}], "agreement": {"margin": 0.03, "all methods": {"on_each_member's_sign": {"agree": 2, "disagree": 1}, "on_each_pair's_order": {"agree": 3, "disagree": 0}}, "DD-r²SCAN against HSE06": {"on_each_member's_sign": {"agree": 3, "disagree": 0}, "on_each_pair's_order": {"agree": 3, "disagree": 0}, "mean_difference": 0.71, "mean_absolute_difference_as_percent_of_the_mean_size": 36.0, "mean_absolute_difference_in_changes_between_members_as_percent_of_their_mean_size": 8.9}, "HISS against HSE06": {"on_each_member's_sign": {"agree": 3, "disagree": 0}, "on_each_pair's_order": {"agree": 3, "disagree": 0}, "mean_difference": 0.67, "mean_absolute_difference_as_percent_of_the_mean_size": 34.0, "mean_absolute_difference_in_changes_between_members_as_percent_of_their_mean_size": 2.8}, "r²SCAN against HSE06": {"on_each_member's_sign": {"agree": 2, "disagree": 1}, "on_each_pair's_order": {"agree": 3, "disagree": 0}, "mean_difference": -0.953, "mean_absolute_difference_as_percent_of_the_mean_size": 48.4, "mean_absolute_difference_in_changes_between_members_as_percent_of_their_mean_size": 10.8}}}, {"quantity": "the mean of the two charges' relaxation energies, in eV", "methods_and_checks": ["DFT, in supercells of 120 to 224 sites, with the screened hybrid HSE06, r²SCAN with 1/ε∞ of exact exchange (DD-r²SCAN), the middle-range hybrid HISS and plain r²SCAN. Each has its own band edges and its own curves, along the line between the two charges' minima. A small v is a vacancy. These missed their lab check: 20 in HSE06, mostly in GaN, were too large by 0.17 eV on average (53% of their mean), as an offset and not a factor, though changes within a host were good to 28%."], "members": [{"member": "Al_Ga–N_O", "note": "It lies on site 2 of Ga's 2 kinds (6 O at a mean 2.00 Å in the crystal) and site 3 of O's 3 kinds (3 Ga at a mean 1.87 Å in the crystal). +2 is never the stable charge. Its own record has further notes. HSE06's, DD-r²SCAN's and r²SCAN's rest on an extended curve.", "HSE06": 1.58, "HISS": 1.82}, {"member": "Al_Ga–S_O", "note": "It lies on site 1 of O's 3 kinds (3 Ga at a mean 1.91 Å in the crystal) and site 2 of Ga's 2 kinds (6 O at a mean 2.00 Å in the crystal). +1 is never the stable charge. Its own record has further notes. HSE06's, DD-r²SCAN's, HISS's and r²SCAN's rest on an extended curve. In r²SCAN the relaxation energy of Al_Ga–S_O(+2) is from a calculated point that the curves leave out, where the carrier has partly spread.", "HSE06": 2.68, "DD-r²SCAN": 2.99, "HISS": 3.22}, {"member": "Al_Ga–Ga_i", "note": "It lies on site 1 of Ga's 2 kinds (4 O at a mean 1.84 Å in the crystal). +2 is never the stable charge. Its own record has further notes. HSE06's and r²SCAN's rest on an extended curve.", "HSE06": 1.13, "DD-r²SCAN": 1.27, "HISS": 1.39, "r²SCAN": 0.92}]}, {"quantity": "the classical barrier to capturing an electron, in eV, where the level is in the gap and the curves give one under 2.5", "methods_and_checks": ["DFT, in supercells of 120 to 224 sites, with the screened hybrid HSE06, r²SCAN with 1/ε∞ of exact exchange (DD-r²SCAN), the middle-range hybrid HISS and plain r²SCAN. Each has its own band edges and its own curves, along the line between the two charges' minima. A small v is a vacancy. These missed their lab check: half of 16 in HSE06 were 0.12 to 2.3 eV where the measured activation energy is under 0.09, so a high one doesn't show that the real capture is slow."], "members": [{"member": "Al_Ga–N_O", "note": "It lies on site 2 of Ga's 2 kinds (6 O at a mean 2.00 Å in the crystal) and site 3 of O's 3 kinds (3 Ga at a mean 1.87 Å in the crystal). +2 is never the stable charge. Its own record has further notes."}, {"member": "Al_Ga–S_O", "note": "It lies on site 1 of O's 3 kinds (3 Ga at a mean 1.91 Å in the crystal) and site 2 of Ga's 2 kinds (6 O at a mean 2.00 Å in the crystal). +1 is never the stable charge. Its own record has further notes. HSE06's, DD-r²SCAN's, HISS's and r²SCAN's rest on an extended curve.", "HSE06": 0.03, "DD-r²SCAN": 0.0, "HISS": 0.01, "r²SCAN": 0.03}, {"member": "Al_Ga–Ga_i", "note": "It lies on site 1 of Ga's 2 kinds (4 O at a mean 1.84 Å in the crystal). +2 is never the stable charge. Its own record has further notes. HSE06's, DD-r²SCAN's and r²SCAN's rest on an extended curve.", "HSE06": 0.02, "DD-r²SCAN": 0.0, "HISS": 0.01, "r²SCAN": 0.05}]}, {"quantity": "the classical barrier to capturing a hole, in eV, where the level is in the gap and the curves give one under 2.5", "methods_and_checks": ["DFT, in supercells of 120 to 224 sites, with the screened hybrid HSE06, r²SCAN with 1/ε∞ of exact exchange (DD-r²SCAN), the middle-range hybrid HISS and plain r²SCAN. Each has its own band edges and its own curves, along the line between the two charges' minima. A small v is a vacancy. These missed their lab check: half of 16 in HSE06 were 0.12 to 2.3 eV where the measured activation energy is under 0.09, so a high one doesn't show that the real capture is slow."], "members": [{"member": "Al_Ga–N_O", "note": "It lies on site 2 of Ga's 2 kinds (6 O at a mean 2.00 Å in the crystal) and site 3 of O's 3 kinds (3 Ga at a mean 1.87 Å in the crystal). +2 is never the stable charge. Its own record has further notes. DD-r²SCAN's and HISS's rest on an extended curve.", "DD-r²SCAN": 0.05, "HISS": 0.09}, {"member": "Al_Ga–S_O", "note": "It lies on site 1 of O's 3 kinds (3 Ga at a mean 1.91 Å in the crystal) and site 2 of Ga's 2 kinds (6 O at a mean 2.00 Å in the crystal). +1 is never the stable charge. Its own record has further notes."}, {"member": "Al_Ga–Ga_i", "note": "It lies on site 1 of Ga's 2 kinds (4 O at a mean 1.84 Å in the crystal). +2 is never the stable charge. Its own record has further notes."}]}]}